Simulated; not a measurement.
{"material": "amorphous In₀.₆Ta₀.₄O₁.₉ on GaP", "family": "amorphous insulators on silicon, germanium and other cubic channels", "design": {"channel": "GaP", "host": "In", "guest": "Ta", "share": 0.4, "nitrogen": 0}, "what": "one cell of amorphous In₀.₆Ta₀.₄O₁.₉", "formula": "In23Ta15O72", "method": "Quenched from the melt with the learned potential PET-MAD, which also gave the vibrations, and relaxed with its cell in r²SCAN (our DFT code). The gap with vibrations is from one snapshot, so its difference from the gap at rest is noisy. A gap is at Γ. It passes over one filled level for every 20 anions, and up to as many empty ones that are spread over fewer than ten atoms. The optical permittivity is from r²SCAN in VASP.", "check_against_measurements": {"summary": "This method failed its check, against internal photoemission from one group on 12 channels and photoemission from seven groups on silicon. Between channels, a change in the insulator's conduction edge over the channel's valence edge was 0.68 eV off (root mean square), where 0.5 was allowed and predicting no change gives 0.70. A change of insulator was 0.69 eV off for electrons, against 0.64, and 0.87 for holes, against 0.92. Without silica, both were about twice as far off as predicting no change. Against internal photoemission, the conduction edges of insulators other than silica lay 0.5 eV too low on silicon, on average, and 0.5 eV too high on germanium. Barriers for holes were 0.7 eV too high on average, and Al₂O₃'s and HfO₂'s on silicon 0.9 to 2.3 eV too high. Nine of the alloy channels weren't compared, SiGe among them. The channel's gap, which the barrier for electrons subtracts, is unchecked, as are the density, the permittivity and the bonds.", "properties": {}}, "caveats": ["By our own rule, a cell is partly crystallised if its cations' strongest Bragg peak is over half a perfect crystal's. Glassy ones have 0.15 to 0.4 of it, and some lie between.", "The hybrid's gaps of these glasses can miss those of real films by about 2 eV either way. Silica's is 9.9 eV against a measured 8.9 (Afanas'ev and Stesmans, 2000)."], "quench_ps": 13.8, "partly_crystallised": false, "density_g_cm3": 7.061, "optical_permittivity_zz": 4.055, "gap_ev": {"r2scan": 2.752, "hse06": 3.78, "dielectric_dependent_pbe0": 4.491, "dielectric_dependent_pbe0_with_vibrations": 4.373}, "cations": {"In": {"anions_around": 5.391, "median_bond_angstrom": 2.149}, "Ta": {"anions_around": 6.2, "median_bond_angstrom": 2.006}}, "largest_force_left_ev_angstrom": 0.023, "structure_from_learned_potential": {"lattice_angstrom": [[11.526, 0.0, 0.0], [0.0, 11.526, 0.0], [0.0, 0.0, 11.526]], "sites_fractional": [["O", 0.9925, 0.7986, 0.1555], ["O", 0.3868, 0.954, 0.5162], ["O", 0.9045, 0.5021, 0.4561], ["O", 0.8722, 0.3889, 0.6722], ["O", 0.3265, 0.3902, 0.7807], ["In", 0.5706, 0.6111, 0.663], ["O", 0.157, 0.9622, 0.6233], ["O", 0.934, 0.3864, 0.2245], ["O", 0.4654, 0.0907, 0.8467], ["Ta", 0.8651, 0.583, 0.2979], ["O", 0.4088, 0.5189, 0.5879], ["In", 0.0878, 0.4546, 0.1603], ["O", 0.4222, 0.2762, 0.9481], ["O", 0.0496, 0.1757, 0.17], ["In", 0.7062, 0.3724, 0.8377], ["O", 0.9852, 0.1251, 0.5045], ["In", 0.4715, 0.8545, 0.0784], ["Ta", 0.663, 0.11, 0.1793], ["In", 0.4707, 0.4513, 0.4154], ["In", 0.9941, 0.4082, 0.8364], ["In", 0.8299, 0.8753, 0.146], ["O", 0.0362, 0.2615, 0.7295], ["O", 0.4948, 0.1947, 0.1415], ["In", 0.0655, 0.7711, 0.3191], ["O", 0.6152, 0.0584, 0.5742], ["O", 0.194, 0.4045, 0.5762], ["O", 0.5616, 0.0184, 0.0593], ["O", 0.7151, 0.2519, 0.1303], ["O", 0.5757, 0.932, 0.7585], ["O", 0.2628, 0.4177, 0.162], ["O", 0.7926, 0.041, 0.0797], ["In", 0.1271, 0.1025, 0.7641], ["O", 0.8255, 0.9361, 0.5346], ["O", 0.6451, 0.8277, 0.4493], ["O", 0.5554, 0.6362, 0.1634], ["O", 0.3377, 0.9657, 0.0316], ["Ta", 0.6, 0.743, 0.3009], ["Ta", 0.2698, 0.5055, 0.6822], ["Ta", 0.7665, 0.4345, 0.5424], ["O", 0.6672, 0.4566, 0.6904], ["O", 0.739, 0.4874, 0.2848], ["O", 0.0567, 0.584, 0.2974], ["O", 0.2393, 0.8078, 0.382], ["O", 0.9692, 0.8, 0.638], ["O", 0.5133, 0.228, 0.6898], ["Ta", 0.9655, 0.6792, 0.0003], ["O", 0.8426, 0.2866, 0.4832], ["In", 0.3424, 0.6836, 0.4755], ["O", 0.2875, 0.194, 0.1002], ["O", 0.3075, 0.5503, 0.3581], ["O", 0.3971, 0.2888, 0.4465], ["O", 0.705, 0.7401, 0.7005], ["O", 0.3722, 0.6967, 0.0503], ["Ta", 0.1285, 0.1943, 0.0362], ["In", 0.8027, 0.7479, 0.548], ["O", 0.2253, 0.0919, 0.398], ["Ta", 0.4005, 0.3386, 0.114], ["In", 0.718, 0.002, 0.4086], ["In", 0.7094, 0.8356, 0.8525], ["O", 0.8578, 0.3264, 0.9333], ["O", 0.5186, 0.5936, 0.8355], ["O", 0.1171, 0.601, 0.0538], ["In", 0.841, 0.1374, 0.939], ["Ta", 0.9079, 0.2195, 0.6264], ["O", 0.4336, 0.4822, 0.0277], ["Ta", 0.4199, 0.1036, 0.0115], ["O", 0.2511, 0.1466, 0.8881], ["O", 0.2708, 0.1803, 0.6629], ["O", 0.897, 0.5793, 0.1256], ["Ta", 0.2349, 0.9541, 0.4721], ["In", 0.9493, 0.2261, 0.3265], ["O", 0.4719, 0.8297, 0.2548], ["O", 0.0978, 0.3235, 0.3828], ["In", 0.3786, 0.5811, 0.1982], ["O", 0.0815, 0.7547, 0.8917], ["O", 0.5178, 0.6333, 0.3906], ["O", 0.4521, 0.7362, 0.6058], ["In", 0.5365, 0.8877, 0.5896], ["In", 0.5429, 0.2027, 0.4922], ["Ta", 0.6266, 0.0929, 0.7572], ["In", 0.7894, 0.4122, 0.1136], ["In", 0.0916, 0.4932, 0.4534], ["In", 0.238, 0.6691, 0.9402], ["O", 0.1773, 0.6299, 0.5608], ["O", 0.6257, 0.3671, 0.4786], ["O", 0.4812, 0.4098, 0.2363], ["O", 0.7576, 0.7131, 0.2468], ["In", 0.091, 0.6978, 0.7159], ["O", 0.6788, 0.4896, 0.9856], ["O", 0.9072, 0.7193, 0.4019], ["Ta", 0.5515, 0.596, 0.9905], ["O", 0.9599, 0.0555, 0.7059], ["O", 0.596, 0.7643, 0.9779], ["O", 0.0285, 0.1084, 0.9338], ["O", 0.8421, 0.7924, 0.9772], ["In", 0.2286, 0.2494, 0.4841], ["O", 0.277, 0.6573, 0.7674], ["O", 0.5929, 0.1166, 0.3361], ["O", 0.0563, 0.9215, 0.4245], ["O", 0.9192, 0.5709, 0.8942], ["Ta", 0.9826, 0.9591, 0.57], ["O", 0.6614, 0.2052, 0.8824], ["O", 0.8138, 0.1087, 0.2965], ["Ta", 0.3755, 0.2304, 0.783], ["O", 0.6843, 0.9239, 0.2388], ["O", 0.7574, 0.0111, 0.8349], ["O", 0.0942, 0.3471, 0.9944], ["O", 0.1093, 0.5193, 0.76], ["O", 0.7632, 0.1824, 0.6858], ["O", 0.7114, 0.5909, 0.5213]]}, "structure_after_r2scan": {"lattice_angstrom": [[11.521, 0.011, 0.079], [0.011, 11.741, -0.05], [0.079, -0.05, 11.313]], "sites_fractional": [["O", 0.9923, 0.7948, 0.1543], ["O", 0.3836, 0.9516, 0.5158], ["O", 0.9091, 0.5039, 0.4589], ["O", 0.8611, 0.3829, 0.6783], ["O", 0.3247, 0.388, 0.7828], ["In", 0.5698, 0.6151, 0.6605], ["O", 0.1561, 0.9692, 0.6198], ["O", 0.9352, 0.3814, 0.2191], ["O", 0.4675, 0.0942, 0.8466], ["Ta", 0.8659, 0.5845, 0.3011], ["O", 0.411, 0.5203, 0.5909], ["In", 0.0866, 0.4541, 0.1549], ["O", 0.4235, 0.2777, 0.9481], ["O", 0.05, 0.1703, 0.1699], ["In", 0.71, 0.3734, 0.8322], ["O", 0.9797, 0.122, 0.4964], ["In", 0.4711, 0.8575, 0.0828], ["Ta", 0.6649, 0.1111, 0.1808], ["In", 0.4695, 0.4508, 0.4191], ["In", 0.9937, 0.4071, 0.8351], ["In", 0.8315, 0.8747, 0.1467], ["O", 0.036, 0.2627, 0.7231], ["O", 0.4967, 0.1998, 0.1418], ["In", 0.069, 0.7669, 0.3178], ["O", 0.6081, 0.0558, 0.5754], ["O", 0.2022, 0.4049, 0.571], ["O", 0.5617, 0.0207, 0.0622], ["O", 0.7197, 0.2487, 0.1281], ["O", 0.5771, 0.9326, 0.7631], ["O", 0.2618, 0.4187, 0.1633], ["O", 0.7963, 0.0392, 0.0813], ["In", 0.1279, 0.1065, 0.76], ["O", 0.8248, 0.9338, 0.5336], ["O", 0.6423, 0.8245, 0.455], ["O", 0.5552, 0.6334, 0.1676], ["O", 0.3395, 0.9712, 0.0397], ["Ta", 0.599, 0.7385, 0.3057], ["Ta", 0.2698, 0.5025, 0.6849], ["Ta", 0.766, 0.436, 0.5397], ["O", 0.663, 0.4609, 0.6872], ["O", 0.7421, 0.4867, 0.29], ["O", 0.0558, 0.5822, 0.2948], ["O", 0.2408, 0.8059, 0.3795], ["O", 0.9715, 0.8043, 0.6395], ["O", 0.5157, 0.2308, 0.6889], ["Ta", 0.9633, 0.6765, 0.998], ["O", 0.8492, 0.2929, 0.4798], ["In", 0.3399, 0.6847, 0.4793], ["O", 0.2885, 0.1984, 0.1039], ["O", 0.3039, 0.5497, 0.3623], ["O", 0.3998, 0.2889, 0.4461], ["O", 0.7056, 0.7381, 0.705], ["O", 0.37, 0.7015, 0.0568], ["Ta", 0.1306, 0.1938, 0.0348], ["In", 0.8032, 0.7488, 0.5509], ["O", 0.2295, 0.0913, 0.3916], ["Ta", 0.3999, 0.3414, 0.1139], ["In", 0.7128, 0.998, 0.4106], ["In", 0.7084, 0.8386, 0.8559], ["O", 0.8584, 0.3277, 0.9345], ["O", 0.5173, 0.5982, 0.836], ["O", 0.115, 0.5981, 0.0488], ["In", 0.8409, 0.1408, 0.9418], ["Ta", 0.9071, 0.2178, 0.6222], ["O", 0.4337, 0.4856, 0.0282], ["Ta", 0.4205, 0.1067, 0.0154], ["O", 0.253, 0.1467, 0.889], ["O", 0.2723, 0.1826, 0.6605], ["O", 0.8962, 0.5773, 0.1251], ["Ta", 0.2344, 0.9555, 0.4655], ["In", 0.9484, 0.2259, 0.323], ["O", 0.4735, 0.8269, 0.2607], ["O", 0.0983, 0.3216, 0.3808], ["In", 0.3766, 0.5808, 0.1999], ["O", 0.0811, 0.7534, 0.8915], ["O", 0.5154, 0.6318, 0.3977], ["O", 0.4472, 0.7383, 0.6124], ["In", 0.5294, 0.8878, 0.5943], ["In", 0.5453, 0.2043, 0.4928], ["Ta", 0.6284, 0.0917, 0.7577], ["In", 0.7883, 0.41, 0.1151], ["In", 0.0982, 0.4911, 0.4489], ["In", 0.2392, 0.6748, 0.9431], ["O", 0.1762, 0.628, 0.5597], ["O", 0.6279, 0.3662, 0.4755], ["O", 0.4808, 0.4129, 0.237], ["O", 0.7571, 0.7112, 0.2511], ["In", 0.0887, 0.6941, 0.714], ["O", 0.6789, 0.4889, 0.9844], ["O", 0.9104, 0.7187, 0.4041], ["Ta", 0.5538, 0.5965, 0.9917], ["O", 0.959, 0.0601, 0.703], ["O", 0.5955, 0.7643, 0.9829], ["O", 0.0292, 0.1119, 0.9301], ["O", 0.8414, 0.7897, 0.9768], ["In", 0.2303, 0.2483, 0.4784], ["O", 0.2749, 0.6526, 0.7682], ["O", 0.5876, 0.1124, 0.3365], ["O", 0.0582, 0.9203, 0.4208], ["O", 0.9177, 0.571, 0.8883], ["Ta", 0.9811, 0.9587, 0.5685], ["O", 0.6665, 0.208, 0.8786], ["O", 0.8073, 0.1111, 0.301], ["Ta", 0.3767, 0.2322, 0.7819], ["O", 0.6849, 0.9217, 0.24], ["O", 0.7572, 0.013, 0.8367], ["O", 0.0957, 0.3432, 0.993], ["O", 0.1057, 0.5166, 0.7541], ["O", 0.7612, 0.1757, 0.6749], ["O", 0.7152, 0.5918, 0.5175]]}, "run_times": ["r²SCAN and HSE06 on the channel's crystal in our DFT code (8 atoms): 15 s on 16 vCPUs (AMD EPYC).", "melt, quench and vibrations of the glass with PET-MAD, 6 runs (110 atoms): 919 to 1,064 s each on 4 vCPUs (Intel Xeon).", "r²SCAN relaxation of the glass in our DFT code, 6 runs (110 atoms): 269 to 684 s each on 16 vCPUs (AMD EPYC, Intel Xeon).", "levels of the glass in our DFT code, once with HSE06 and twice with dielectric-dependent PBE0, 6 runs (110 atoms): 486 to 1,222 s each on 16 vCPUs (Intel Xeon).", "melt and quench of the insulator on the channel with PET-MAD, 10 runs (222 atoms): 663 to 2,056 s each on 16 vCPUs (AMD EPYC, Intel Xeon).", "r²SCAN relaxation of the stack in our DFT code, 10 runs (222 atoms): 133 to 417 s each on 16 vCPUs (AMD EPYC, Intel Xeon)."]}